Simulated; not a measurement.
{"formula": "OsC3O3I2", "space_group": "C2/m", "property": "band gap", "method": {"name": "HSE06, without phonons or spin–orbit coupling, but for the values that name the coupling", "program": "dft", "known_error": ""}, "notes": ["If this gap lies between the filled and the empty d levels of Os, excitations within that shell can absorb light far below it.", "HSE06's band edges were sought on its k-mesh, at points where the ground state's bands lie at or near their edges, and where its own levels pointed to a narrower gap. So a place that symmetry doesn't fix is usually taken from those bands, and is only rough.", "The change that spin–orbit coupling makes to the gap is from HSE06 made self-consistent with it.", "Coordinates of k are in the reciprocal axes of the conventional cell."], "structure": {"cell": {"a": 10.949, "b": 7.734, "c": 9.567, "beta": 107.82}, "sites": [["Os", "4i", 0.07, 0, 0.2264], ["C", "4i", 0.242, 0, 0.2202], ["C", "8j", 0.0986, 0.1819, 0.365], ["O", "4i", 0.3468, 0, 0.2227], ["O", "8j", 0.1118, 0.2969, 0.4429], ["I", "4g", 0, 0.2411, 0], ["I", "4i", 0.1798, 0, 0.7617]], "relaxed_in": "r²SCAN+rVV10", "starting_structure": "a calculated one from the Materials Project"}, "values": {"band_gap_eV": 2.96, "gap_type": "indirect", "valence_top_at": "zone-boundary point k = (1, 0, 0)", "conduction_bottom_at": "near k = (0, 0.37, 0.5)", "least_direct_gap_eV": 3.01, "least_direct_gap_at": "near k = (0, 0.27, 0.5)", "band_gap_with_spin_orbit_eV": 2.68, "least_direct_gap_with_spin_orbit_eV": 2.78}, "ground_state": {"method": "r²SCAN+rVV10", "program": "dft", "energy_above_hull_meV_per_atom": 39, "band_gap_eV": 2.25, "band_gap_with_spin_orbit_eV": 2.02, "magnetic_order": "none"}, "run_times": {"this_property": ["HSE06 single point with band energies, 2 runs (18 atoms): 15 s (15 k-points, bands at 4 k-points) and 24 s (30 k-points, bands at 6 k-points) on 16 vCPUs (AMD EPYC).", "HSE06+SOC single point with band energies (18 atoms, 15 k-points, bands at 4 k-points): 54 s on 32 vCPUs (AMD EPYC).", "Together these used 39 vCPU-minutes."]}}